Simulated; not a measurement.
{"formula": "La2MgCo", "space_group": "P4/mmm", "property": "magnetic ground state among collinear orders", "method": {"name": "r²SCAN", "program": "dft", "known_error": "On metals of V to Ni other than oxides and halides in our tests, it told rightly whether a magnet has a net moment or is an antiferromagnet in 82 of 96, made strong magnets' net moments 14% too large on average, and gave moments to 13 of 22 that have no magnetic order. Its competing phases and elements may have used any of our builds. Put on one zero, their energies agreed within 0.13 meV per atom in nine of ten, but about one magnetic run in fifty ended in another state."}, "notes": ["The moments are spins alone, and a site's is that within a sphere whose radius is about 0.4 of its atom's shortest bond.", "The polarisation is averaged over about 0.1 eV.", "Moments that are too large can reverse the polarisation's sign, as they do in iron.", "r²SCAN puts the magnetic metals Cr, Fe and Co too low in energy beside many of their compounds, so one that has been made can seem unstable, most of all where that element is among its competing phases.", "In our tests r²SCAN made most magnetic metals' net moments too large, a few by over half. A weak moment can be several times too large, and even a large one may not be real."], "caution": "Some of these results are doubtful; see the notes after them.", "structure": {"cell": {"a": 3.598, "c": 8.467}, "sites": [["La", "2g", 0, 0, 0.2965], ["Mg", "1c", 0.5, 0.5, 0], ["Co", "1d", 0.5, 0.5, 0.5]], "relaxed_in": "r²SCAN", "starting_structure": "a calculated one from the Alexandria database"}, "values": {"magnetic_order": "ferromagnetic", "kind_of_order_is_decided_in_this_method": true, "net_moment_μB_per_formula_unit": 1.02, "magnetisation_T": 0.11, "site_moments_μB": {"La": -0.14, "Mg": 0.11, "Co": 1.58}, "spin_polarisation_at_fermi_level_percent": 1, "list_of_orders": [{"order": "parallel spins", "energy_meV_per_magnetic_atom": 0}, {"order": "spins opposed in none of the Co–Co pairs at 3.60 Å, none at 5.09 Å and half at 8.46 Å", "energy_meV_per_magnetic_atom": 26}, {"order": "spins opposed in none of the Co–Co pairs at 3.60 Å, none at 5.09 Å and all at 8.46 Å", "energy_meV_per_magnetic_atom": 30}, {"order": "spins opposed in half of the Co–Co pairs at 3.60 Å, all at 5.09 Å and all at 8.46 Å", "energy_meV_per_magnetic_atom": 107}, {"order": "spins opposed in all of the Co–Co pairs at 3.60 Å, none at 5.09 Å and none at 8.46 Å", "energy_meV_per_magnetic_atom": 207}]}, "ground_state": {"method": "r²SCAN", "program": "dft", "energy_above_hull_meV_per_atom": 53}, "notes_on_the_results": {"notes": ["By their coarse meshes of k-points, the list's energies can be several meV off.", "This is the lowest state found from nine collinear starts. The list's distances and energies, per Co, are from rougher runs with fewer k-points, on the structure relaxed from parallel spins. With the two compared states relaxed and with the full k-points, the best other state of short period (spins opposed in none of the pairs at 3.60 Å, none at 5.09 Å and all at 8.46 Å) lies 23 meV per Co higher. An order that turns over less often, as with two layers up and two down, or unevenly, as with one spin in four, lies closer to parallel spins, at +17.8 meV per Co with the full k-points, but isn't counted as the best other state. The list leaves out further states, from +107 up."]}}